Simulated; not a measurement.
{"formula": "SnGeSe4", "space_group": "P-42c", "property": "electronic permittivity and Born charges", "method": {"name": "HSE06 perturbation theory, with the ions held, on the structure from r²SCAN+rVV10", "program": "dft", "known_error": "In our tests of HSE06 on 19 crystals without moments, the electronic permittivity was typically 2% from the measured one, and at worst 35% too low."}, "notes": ["The indices and the reflectance, at normal incidence, hold well below the gap and above the vibrations, and the polarisability is by Clausius and Mossotti's relation. A single permittivity is a mean over directions, and the single index and the reflectance follow from the mean electronic permittivity. The principal indices are listed lowest first, and the birefringence is their spread.", "Tensors have x along a and y in the plane of a and b, and a Born tensor is that of the atom at its site's listed position, with a row for each direction of the field.", "The structure's stability wasn't tested in HSE06.", "The values leave out spin–orbit coupling."], "caution": "Some of these results are doubtful; see the notes after them.", "values": {"electronic_permittivity": 6.78, "refractive_index": 2.6, "principal_refractive_indices": [2.588, 2.588, 2.637], "birefringence": 0.05, "reflectance_below_the_gap": 0.198, "electronic_polarisability_Å3_per_formula_unit": 26.9, "electronic_permittivity_tensor": [[6.7, 0, 0], [0, 6.7, 0], [0, 0, 6.95]], "born_charges_e": [{"site": "Sn", "mean": 3.1, "tensor": [[3.07, 1.01, 0], [-1.01, 3.07, 0], [0, 0, 3.15]]}, {"site": "Ge", "mean": 2.75, "tensor": [[3.47, 0, 0], [0, 1.73, 0], [0, 0, 3.06]]}, {"site": "Se", "mean": -1.46, "tensor": [[-0.88, -0.06, -0.13], [-0.21, -1.95, -0.71], [-0.12, -0.85, -1.55]]}]}, "structure": {"cell": {"a": 5.866, "c": 9.937}, "sites": [["Sn", "2e", 0, 0, 0], ["Ge", "2b", 0.5, 0, 0.25], ["Se", "8n", 0.2611, 0.2757, 0.6258]], "relaxed_in": "r²SCAN+rVV10", "starting_structure": "a calculated one from the Alexandria database"}, "ground_state": {"method": "r²SCAN+rVV10", "program": "dft", "energy_above_hull_meV_per_atom": 39, "magnetic_order": "none"}, "notes_on_the_results": {"notes": ["Those differ slightly, which adds to the error of any difference between the runs, and can by itself fail a check.", "The field's k-mesh was a little too coarse. So HSE06's response is corrected by two thirds of the change that r²SCAN shows from that mesh to a converged one, since HSE06's electronic permittivity changed by about that share in our tests. Uncorrected, the mean electronic permittivity is 6.59.", "Where the gap without exact exchange is narrow or closed, as it is here, HSE06's electronic permittivity can be far off.", "The remaining notes are on the crystal's structure and ground state.", "At its size, the gap in r²SCAN+rVV10 is typically 20 to 40% too narrow, by our tests, and can be under half the real one."]}, "run_times": {"this_property": ["HSE06 single point (12 atoms, 36 k-points): 58 s on 16 vCPUs (Intel Xeon).", "HSE06 DFPT permittivity and Born charges with their ground state (12 atoms, 36 k-points): 26 min on 32 vCPUs (Intel Xeon).", "r²SCAN DFPT permittivity and Born charges with their ground state (12 atoms, 36 k-points): 2.5 min on 16 vCPUs (Intel Xeon).", "r²SCAN DFPT permittivity and Born charges with their ground state (12 atoms, 64 k-points, 512-point k-mesh for the density and further k-points of its own for the field's response): 2.2 min on 16 vCPUs (AMD EPYC).", "Together these used 16 vCPU-hours."]}}